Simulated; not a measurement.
{"formula": "Eu2H3Cl", "space_group": "P-3m1", "property": "magnetocrystalline anisotropy and orbital moments", "method": {"name": "r²SCAN with spin–orbit coupling, in the projected form, by second variation, and then self-consistently", "program": "dft", "known_error": "On insulators of Gd and Eu in our tests, the results that passed our checks missed the measured anisotropy by up to 0.4 meV for each such atom. r²SCAN has no unique form for spins that can tilt. On 60 random magnets with small cells, in the DFT code but with older PAW data and coarser k-meshes, the spin–orbit part in its multicollinear form, which we trust less, differed from the projected form's by a median of 21%, and had the other sign for 6."}, "notes": ["These values belong to the calculated collinear order, which may well not be the real one, and another order would have others.", "A half-filled f shell has next to no orbital moment, so its own anisotropy is small. In our tests on gadolinium and on compounds of it and of europium, the results that passed our checks missed the measured anisotropy by up to 0.4 meV for each such atom in insulators, in r²SCAN, and by up to 1.8 in metals, in PBEsol. Semilocal functionals put europium's filled f levels too high, so where they come near the Fermi level the miss can be larger. In our tests on its compounds they mostly came so near that no result passed them.", "The anisotropy is for 0 K, and includes the dipolar energy. We haven't tested the orbital moments against measurements.", "The remaining notes are on the crystal's structure and ground state.", "r²SCAN can make the volume of a compound of divalent Eu 5% too small.", "r²SCAN puts europium's filled 4f states too high, so the real gap may be much wider than r²SCAN's.", "r²SCAN can choose the wrong magnetic order, or give one to a crystal that really has none."], "caution": "The crystal's structure or ground state is in some doubt; see the notes after the results.", "values": {"anisotropy_constant_MJ_per_m3": -2.75, "anisotropy_energy_meV_per_magnetic_atom": -0.81, "easy_plane_at_right_angles_to": "c", "direction_is_clear_of_the_known_error": true, "field_that_turns_it_out_of_the_plane_T": 4.0, "spin_magnetisation_T": 1.73, "orbital_moments_μB": {"spins along c": {"Eu": -0.038}, "spins along a": {"Eu": -0.052}}}, "structure": {"cell": {"a": 4.021, "c": 6.755}, "sites": [["Eu", "2d", "1/3", "2/3", 0.2007], ["H", "1a", 0, 0, 0], ["H", "2d", "1/3", "2/3", 0.8457], ["Cl", "1b", 0, 0, 0.5]], "relaxed_in": "r²SCAN", "starting_structure": "a calculated one from the Materials Project"}, "ground_state": {"method": "r²SCAN", "program": "dft", "energy_above_hull_meV_per_atom": 10, "magnetic_order": "ferromagnetic", "kind_of_order_is_decided_in_this_method": false}, "notes_on_the_results": {"notes": ["Spin–orbit coupling is added to the collinear state by second variation, and then self-consistently. In r²SCAN the spin moments within atomic spheres are Eu 6.65 μB. Without spin–orbit coupling, and on a rough k-mesh, the gap is about 0.3 eV. With the coupling, the narrowest in the self-consistent runs is 0.15 eV.", "The spins lie in the plane at right angles to c. Along c they cost 0.81 meV per magnetic atom more, so K = −2.75 MJ/m³, to within about 0.02 from the k-points and their smearing.", "In meV per magnetic atom, the energy along a less that along c is made of −0.75 from spin–orbit coupling in second variation, −0.03 from making it self-consistent and −0.02 from the dipolar fields between the atoms (without a sample's shape). Half the change in each element's spin–orbit energy is Eu −0.78, H +0.00, Cl +0.00. That splits what two elements cause together equally between them, and would add up to the first part if second order were exact.", "Orbital moments are means over a site's atoms, projected on orthogonalised (Löwdin) atomic orbitals, in second variation, and positive where parallel to the atom's spin.", "As a magnet it has no easy axis, and so no magnetic hardness.", "The dipolar part is summed over the spin density of the run without spin–orbit coupling. It leaves out each atom's field on itself, taking an atom to be all the points that lie nearest to it.", "In its projected form, r²SCAN sees the spin density only along the direction that is being tested, so a tilt of the spins away from that direction has no exchange field.", "The finest k-mesh has 1,568 points, with a smearing of 0.05 eV. The directions are compared by their free energies at that smearing. The PAW data and the cutoff, of 561 eV, are the defaults of the DFT code.", "The remaining notes are on the crystal's structure and ground state.", "The magnetic order is undecided, since the lowest states are too close to rank with confidence.", "The gap depends on the order: in r²SCAN and on the same k-points, another state, with opposed spins and no net moment, has a gap that is 0.19 eV wider."]}, "run_times": {"this_property": ["r²SCAN single point (6 atoms, 196 k-points, spin-polarised): 4 s on 8 vCPUs (Intel Xeon).", "NumPy and SciPy, dipolar sum over the spin density: 2 s on 8 vCPUs (Intel Xeon).", "r²SCAN single point with force-theorem magnetic anisotropy, continued from the converged state (6 atoms, 196 k-points, 1,568-point k-mesh for the non-self-consistent bands, spin-polarised): 25 s on 8 vCPUs (Intel Xeon).", "r²SCAN+SOC single point, 2 runs (6 atoms, 1,568 k-points, non-collinear): 25 to 58 s each on 8 vCPUs (Intel Xeon).", "Together these used 15 vCPU-minutes."]}}